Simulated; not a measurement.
{"formula": "MnTiS4", "space_group": "P2/m", "property": "magnetic ordering temperature, exchange couplings and magnons", "method": {"name": "r²SCAN+rVV10 fit to collinear orders' energies, with a classical Monte Carlo", "program": "The DFT code and UppASD 6.0.2", "known_error": "On insulators in our tests, it came within a quarter of the measured ordering temperature for 8 of 17, and was mostly too high."}, "notes": ["The couplings are from the energies of collinear orders, with the relaxed crystal held. 20 runs were made, in cells of up to 24 atoms. The k-meshes have 45 to 90 points.", "The magnons are from linear spin-wave theory without anisotropy.", "The Curie–Weiss temperature is much rougher than an ordering temperature, and can have the wrong sign where couplings compete.", "A coupling's neighbours are the number of such pairs that an atom of its first site has, on average.", "With the same couplings, quantum spins S would have mean-field and Curie–Weiss temperatures (S + 1)/S times as large as these classical ones.", "For Cr, Mn, Fe and Ni, r²SCAN's couplings are about 1.2 to 2.2 times too strong (judging by Alaei et al., arXiv:2504.15764). Classical spins order too low, which partly hides that in the temperature.", "The remaining notes are on the crystal's structure and ground state.", "r²SCAN+rVV10 can choose the wrong magnetic order, or give one to a crystal that really has none."], "caution": "The crystal's structure or ground state is in some doubt; see the notes after the results.", "values": {"neel_temperature_K": 62, "mean_field_temperature_K": 117, "curie_weiss_temperature_K": -14, "model_keeps_the_order": true, "magnon_bandwidth_meV": 41, "fastest_magnon_speed_km_per_s": 9.3, "slowest_magnon_speed_km_per_s": 2.3, "mean_spins_with_what_they_induce_μB": {"Mn": 3.0}, "chief_couplings": [{"pair": "Mn–Mn", "distance_Å": 3.38, "neighbours": 2, "spins": "parallel", "J_meV": 11.0}, {"pair": "Mn–Mn", "distance_Å": 6.18, "neighbours": 2, "spins": "opposed", "J_meV": -0.28}, {"pair": "Mn–Mn", "distance_Å": 6.71, "neighbours": 4, "spins": "opposed", "J_meV": -3.7}, {"pair": "Mn–Mn", "distance_Å": 6.75, "neighbours": 2, "spins": "parallel", "J_meV": -3.8}, {"pair": "Mn–Mn", "distance_Å": 7.05, "neighbours": 2, "spins": "parallel", "J_meV": -0.49}, {"pair": "Mn–Mn", "distance_Å": 7.05, "neighbours": 4, "spins": "opposed", "J_meV": -0.35}]}, "structure": {"cell": {"a": 5.794, "b": 3.376, "c": 6.183, "beta": 107.85}, "sites": [["Mn", "1a", 0, 0, 0], ["Ti", "1e", 0.5, 0.5, 0], ["S", "2m", 0.2486, 0, 0.7627], ["S", "2n", 0.2314, 0.5, 0.2312]], "relaxed_in": "r²SCAN+rVV10", "starting_structure": "a calculated one from the Alexandria database"}, "ground_state": {"method": "r²SCAN+rVV10", "program": "dft", "energy_above_hull_meV_per_atom": 32, "magnetic_order": "antiferromagnetic"}, "notes_on_the_results": {"notes": ["They are fitted to E = −Σ J e·e over pairs of unit vectors, so a positive J favours parallel spins. There are 7 couplings, out to 7.1 Å, which take in those of longer bonds. Of the couplings, 1 is too small to tell from none, and taken as none. The fit misses the energies by 0.15 meV per spin, where those energies span 38 meV per spin.", "All of one atom's couplings add up to: Mn +30.3 meV. In such a sum each counts as positive where it favours this order. In the model, parallel spins lie 17 meV per spin above this order, with the structure held.", "In the model this order is stable against every small turn, so no spiral, canting or other order lies lower.", "The remaining notes are on the crystal's structure and ground state.", "Calculated moments can open a gap as narrow as this crystal's in one that is really a metal, as r²SCAN's do in TaSe₂, though a real gap may also be wider."]}, "run_times": {"this_property": ["r²SCAN+rVV10 single point, 20 runs (spin-polarised): from 7 s (12 atoms, 84 k-points) to 18 s (24 atoms, 45 k-points) on 16 vCPUs (AMD EPYC), summing to 3.3 min.", "UppASD, classical Heisenberg Monte Carlo temperature scan with the model's ground state and spin waves (2 spins and 16 couplings per cell, supercells of some thousands of spins): 16 s on 16 vCPUs (Intel Xeon).", "Together these used 58 vCPU-minutes."]}}